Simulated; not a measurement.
{"material": "amorphous SiO₂/largely crystalline HfO₂ with an oxide layer of 50% Po and 50% Ta", "family": "dipole layers between amorphous silica and largely crystalline hafnia", "design": {"dopant": "Po", "codopant": "Ta", "share": 50}, "added_cations_1e14_per_cm2": {"Po": 3.63, "Ta": 3.63}, "method": "Learned potentials made this structure. NEP89 quenched the two films, and PET-MAD relaxed them, and then, with every mass set to 25 u, melted the middle of the stack at 5000 K, held it at 3200 K for 4.5 ps, cooled it to 1400 K in 9 ps and then to 100 K, and relaxed it. r²SCAN at 500 eV (PAW, Γ point, dipole correction) then relaxed it for up to 12 steps, towards 0.12 eV/Å. Atoms tagged 0 stayed where the potentials put them, and those tagged 2 moved as one body. The undoped stacks' and crystalline oxides' values were calculated beforehand in the DFT code, with the same PAW files. A threshold shift is the vacuum step of a blank, which is the same stack with a layer of HfO₂, less this stack's.", "check_against_measurements": "This method missed its check: for six elements, differences between mean shifts were 0.32 V off, where 0.25 was allowed and predicting no change gives 0.44. That supports a large change's direction, and not its size. The other quantities are unchecked. No measured shift was compared for Po.", "limits": "There is no silicon channel, gate metal or fixed charge, and the layer was put at the interface by hand. The potentials have no explicit long-range electrostatics. PET-MAD's energies favour large dipoles more than r²SCAN's do, so it probably exaggerates differences between layers. The slab's free faces can set its gap. The melt's height is fixed by an assumed volume for each oxide, which the added thickness mostly repeats.", "note": "This is one small glass. Its step scatters from glass to glass by 0.6 to 1.2 V, depending on the layer, so only the mean of many is a prediction. A state's shares are as the DFT code divides it among the atoms, and another division would give other shares.", "zero_of_the_shifts": "The blank only adds HfO₂ to HfO₂, which should shift nothing, yet its vacuum step lies 0.26 ± 0.05 V from that of the stack with no layer, for an unknown cause. So the zero of these shifts is unsure by about that much, and those from the blank were mostly more negative than the measured ones.", "threshold_shift_of_all_cells_V": {"mean": -0.796, "standard_error": 0.076, "cells": 125, "mean_from_the_stack_with_no_layer": -0.512}, "r2SCAN": {"vacuum_step_hafnia_less_silica_eV": -0.727, "slab_gap_eV": 3.511, "highest_filled_state_shares": {"O": 0.95, "Si": 0.01, "Hf": 0.04, "Po": 0.01, "Ta": 0.0}, "lowest_empty_state_shares": {"O": 0.39, "Si": 0.01, "Hf": 0.04, "Po": 0.24, "Ta": 0.33}, "threshold_shift_V": -0.766, "largest_force_left_eV_per_angstrom": 0.109, "dopants": {"Po": {"effective_coordination_number": 3.58, "oxygen_bond_angstrom": 2.046, "share_of_its_oxygens_on_Si": 0.36, "share_of_its_oxygens_on_Hf": 0.43}, "Ta": {"effective_coordination_number": 5.87, "oxygen_bond_angstrom": 1.99, "share_of_its_oxygens_on_Si": 0.0, "share_of_its_oxygens_on_Hf": 0.91}}, "Si_O_Si_bridges": 45, "oxygens_on_one_Si": 6, "O_O_bonds": 0}, "HSE06_on_that_structure": {"vacuum_step_hafnia_less_silica_eV": -0.806, "slab_gap_eV": 4.497}, "structure_from_the_learned_potentials": {"cell_angstrom": [10.5, 10.5, 30.0], "elements": "O Si Si O O Si Si O O Si O O Si O O O O O Si O O O O O O O O O Si O O Si O O O Si Si O O O Si O O O Si O O Si O O Si Si Si O Si O O O O Si O O Si Si Si O Si Si O O O O Hf Hf O Hf Hf O O O Hf Hf O O O O O O O O O O Hf O O O Hf Hf Hf O O O O O O Hf O Hf O O O O O O O O O Hf Hf Hf O O O Hf O O O Hf O O Hf Hf Hf O O Hf O O Hf O O Hf O Hf O O O Po O Po O Ta O O O O O O O Ta Ta O O Po O Po O O Ta O", "tags": "10001011111010010011000010101010111011110000100001011100011010100010011012111211221212221212222112122111222112121122222121111112121121222211112211111111111111111111111111", "positions_angstrom": [[10.168, 0.019, 10.186], [2.773, 7.508, 6.273], [5.548, 6.995, 7.077], [3.584, 1.217, 8.018], [3.353, 1.02, 10.968], [3.217, 6.475, 8.783], [10.449, 5.015, 10.76], [0.323, 3.351, 13.572], [4.649, 9.904, 9.9], [4.323, 10.268, 11.511], [8.294, 2.536, 9.357], [2.497, 7.604, 7.872], [0.933, 1.902, 13.673], [8.548, 8.969, 6.115], [0.393, 4.509, 6.851], [10.427, 8.924, 12.345], [6.854, 7.806, 7.589], [10.115, 5.268, 9.214], [4.177, 0.952, 9.499], [3.73, 9.329, 12.631], [9.142, 8.653, 8.685], [6.147, 5.694, 6.315], [2.276, 0.732, 5.885], [8.913, 0.657, 7.652], [1.412, 4.36, 10.943], [10.33, 0.14, 5.508], [0.416, 1.02, 12.424], [8.212, 4.478, 7.559], [9.99, 10.372, 11.817], [4.796, 1.503, 5.735], [9.222, 4.106, 11.318], [2.027, 4.667, 6.805], [3.017, 6.41, 10.401], [8.439, 10.39, 12.297], [5.37, 2.015, 9.844], [0.05, 9.358, 9.106], [5.389, 3.626, 9.714], [8.108, 6.364, 14.947], [5.76, 0.25, 12.165], [2.005, 7.504, 12.613], [6.69, 4.342, 7.016], [7.545, 0.778, 5.392], [4.416, 7.71, 6.121], [2.776, 3.269, 6.395], [7.223, 0.625, 11.563], [5.593, 3.934, 8.158], [2.401, 5.958, 5.837], [9.656, 5.201, 7.667], [9.346, 6.672, 7.056], [7.48, 2.21, 11.838], [8.824, 0.057, 6.12], [2.921, 4.929, 11.147], [0.762, 7.774, 11.606], [0.934, 8.307, 10.046], [1.202, 10.078, 6.213], [2.55, 5.073, 8.293], [4.798, 6.534, 8.437], [10.397, 6.403, 11.571], [3.974, 4.048, 10.287], [6.364, 1.635, 6.149], [6.651, 4.253, 10.524], [6.475, 1.238, 7.731], [7.958, 3.299, 10.752], [3.366, 1.736, 6.502], [7.773, 1.135, 8.714], [0.888, 9.844, 7.803], [2.854, 8.399, 13.691], [8.456, 7.984, 7.381], [6.737, 3.186, 5.904], [1.912, 9.395, 14.56], [7.369, 0.221, 9.982], [1.851, 8.677, 5.619], [1.218, 5.126, 16.896], [4.488, 2.16, 24.183], [7.982, 1.864, 18.942], [7.938, 8.413, 20.533], [1.225, 8.564, 20.411], [2.737, 1.012, 24.607], [10.02, 7.315, 20.324], [3.816, 7.56, 14.668], [2.735, 10.078, 23.079], [6.24, 10.076, 23.078], [2.43, 8.865, 18.584], [4.487, 3.413, 22.601], [0.546, 4.431, 18.839], [6.24, 8.704, 24.548], [9.738, 8.703, 24.559], [7.998, 8.665, 22.596], [2.658, 7.314, 20.795], [2.735, 6.265, 24.608], [0.451, 5.518, 15.097], [4.488, 0.689, 22.792], [9.735, 4.823, 23.084], [7.987, 5.941, 22.788], [6.238, 1.012, 24.606], [9.65, 9.79, 20.961], [6.259, 0.55, 19.242], [4.487, 7.411, 24.179], [4.358, 3.215, 20.312], [0.979, 8.665, 22.596], [7.99, 3.415, 22.599], [7.89, 7.006, 19.014], [4.592, 9.904, 19.175], [6.158, 7.252, 20.805], [0.986, 0.692, 22.79], [2.734, 4.824, 23.086], [4.486, 5.938, 22.793], [1.04, 3.403, 20.489], [2.757, 4.397, 20.96], [6.239, 3.453, 24.554], [0.86, 0.002, 19.307], [7.989, 0.692, 22.787], [9.858, 2.083, 20.497], [9.682, 4.611, 20.956], [0.986, 3.414, 22.603], [2.733, 8.704, 24.547], [6.237, 6.263, 24.606], [7.989, 2.159, 24.181], [6.237, 4.825, 23.083], [7.912, 3.248, 20.482], [4.488, 8.664, 22.596], [6.365, 9.807, 20.953], [4.446, 1.769, 18.495], [3.954, 7.745, 16.95], [4.46, 4.301, 15.212], [2.682, 3.695, 17.044], [6.096, 2.09, 20.587], [7.989, 7.411, 24.179], [9.298, 3.598, 16.192], [9.733, 3.451, 24.557], [8.004, 2.076, 16.664], [4.354, 8.306, 20.494], [0.984, 7.412, 24.18], [7.97, 4.583, 18.983], [9.734, 6.259, 24.608], [9.738, 10.073, 23.081], [9.737, 1.008, 24.608], [0.985, 5.94, 22.792], [6.177, 5.876, 19.262], [0.385, 1.178, 15.041], [10.217, 6.426, 17.621], [5.842, 0.059, 15.518], [2.737, 3.454, 24.559], [0.986, 2.158, 24.185], [4.563, 1.759, 15.519], [6.566, 8.904, 14.647], [4.368, 9.582, 16.432], [4.265, 3.079, 13.643], [2.782, 9.927, 20.943], [6.211, 6.938, 14.57], [6.646, 0.447, 17.251], [4.51, 3.16, 16.932], [6.204, 4.586, 20.909], [8.039, 9.815, 19.08], [4.792, 4.342, 18.715], [2.512, 2.006, 20.035], [7.39, 1.359, 14.989], [9.706, 0.816, 17.416], [3.395, 4.782, 12.68], [2.872, 0.32, 18.927], [9.543, 0.556, 19.339], [2.248, 0.775, 17.172], [6.42, 3.28, 16.936], [9.339, 4.607, 14.437], [5.684, 6.747, 16.5], [0.858, 10.144, 16.222], [2.561, 1.977, 13.687], [2.375, 6.606, 16.922], [9.526, 5.835, 19.18], [4.695, 7.173, 18.792]]}, "structure_after_r2SCAN": {"cell_angstrom": [10.5, 10.5, 30.0], "elements": "O Si Si O O Si Si O O Si O O Si O O O O O Si O O O O O O O O O Si O O Si O O O Si Si O O O Si O O O Si O O Si O O Si Si Si O Si O O O O Si O O Si Si Si O Si Si O O O O Hf Hf O Hf Hf O O O Hf Hf O O O O O O O O O O Hf O O O Hf Hf Hf O O O O O O Hf O Hf O O O O O O O O O Hf Hf Hf O O O Hf O O O Hf O O Hf Hf Hf O O Hf O O Hf O O Hf O Hf O O O Po O Po O Ta O O O O O O O Ta Ta O O Po O Po O O Ta O", "tags": "10001011111010010011000010101010111011110000100001011100011010100010011012111211221212221212222112122111222112121122222121111112121121222211112211111111111111111111111111", "positions_angstrom": [[10.158, 0.045, 10.148], [2.773, 7.508, 6.273], [5.548, 6.995, 7.077], [3.584, 1.217, 8.018], [3.333, 1.086, 10.973], [3.217, 6.475, 8.783], [10.433, 5.036, 10.764], [0.097, 3.476, 13.386], [4.609, 9.933, 9.939], [4.286, 10.332, 11.541], [8.277, 2.548, 9.348], [2.497, 7.604, 7.872], [0.817, 2.086, 13.559], [8.548, 8.969, 6.115], [0.393, 4.509, 6.851], [10.345, 8.966, 12.297], [6.854, 7.806, 7.589], [10.115, 5.268, 9.214], [4.157, 0.979, 9.51], [3.67, 9.468, 12.707], [9.142, 8.653, 8.685], [6.147, 5.694, 6.315], [2.276, 0.732, 5.885], [8.913, 0.657, 7.652], [1.397, 4.383, 10.92], [10.33, 0.14, 5.508], [0.452, 1.087, 12.331], [8.212, 4.478, 7.559], [9.987, 10.444, 11.783], [4.796, 1.503, 5.735], [9.162, 4.172, 11.276], [2.027, 4.667, 6.805], [2.996, 6.45, 10.388], [8.454, 10.525, 12.3], [5.351, 2.043, 9.837], [0.05, 9.358, 9.106], [5.359, 3.653, 9.711], [7.911, 6.389, 15.051], [5.741, 0.292, 12.179], [1.975, 7.622, 12.605], [6.69, 4.342, 7.016], [7.545, 0.778, 5.392], [4.416, 7.71, 6.121], [2.776, 3.269, 6.395], [7.199, 0.688, 11.571], [5.593, 3.934, 8.158], [2.401, 5.958, 5.837], [9.656, 5.201, 7.667], [9.346, 6.672, 7.056], [7.404, 2.281, 11.809], [8.824, 0.057, 6.12], [2.892, 4.981, 11.137], [0.727, 7.822, 11.607], [0.928, 8.32, 10.044], [1.202, 10.078, 6.213], [2.55, 5.073, 8.293], [4.798, 6.534, 8.437], [10.39, 6.428, 11.576], [3.954, 4.076, 10.303], [6.364, 1.635, 6.149], [6.622, 4.308, 10.496], [6.475, 1.238, 7.731], [7.918, 3.344, 10.718], [3.366, 1.736, 6.502], [7.773, 1.135, 8.714], [0.888, 9.844, 7.803], [2.737, 8.541, 13.731], [8.456, 7.984, 7.381], [6.737, 3.186, 5.904], [1.739, 9.511, 14.554], [7.349, 0.247, 9.995], [1.851, 8.677, 5.619], [1.049, 5.388, 16.711], [4.321, 2.552, 24.007], [7.823, 2.197, 18.801], [7.773, 8.755, 20.359], [1.036, 8.942, 20.251], [2.57, 1.403, 24.431], [9.866, 7.701, 20.057], [3.67, 7.711, 14.735], [2.567, 10.469, 22.904], [6.073, 10.468, 22.902], [2.238, 9.219, 18.35], [4.32, 3.805, 22.426], [0.401, 4.778, 18.658], [6.072, 9.095, 24.372], [9.57, 9.094, 24.384], [7.831, 9.057, 22.421], [2.458, 7.719, 20.671], [2.568, 6.656, 24.433], [0.373, 5.743, 14.858], [4.32, 1.08, 22.616], [9.568, 5.214, 22.908], [7.82, 6.332, 22.613], [6.071, 1.403, 24.43], [9.5, 10.158, 20.794], [6.092, 0.897, 19.103], [4.32, 7.802, 24.004], [4.211, 3.608, 20.177], [0.812, 9.056, 22.421], [7.822, 3.807, 22.424], [7.721, 7.372, 18.818], [4.433, 10.21, 18.986], [6.011, 7.637, 20.588], [0.819, 1.083, 22.615], [2.567, 5.216, 22.911], [4.319, 6.33, 22.618], [0.885, 3.78, 20.324], [2.6, 4.78, 20.783], [6.072, 3.844, 24.378], [0.713, 0.368, 19.143], [7.822, 1.083, 22.612], [9.717, 2.46, 20.317], [9.51, 4.998, 20.761], [0.819, 3.805, 22.428], [2.566, 9.095, 24.372], [6.07, 6.654, 24.431], [7.822, 2.55, 24.006], [6.07, 5.216, 22.908], [7.734, 3.636, 20.301], [4.321, 9.055, 22.421], [6.192, 10.181, 20.792], [4.293, 2.085, 18.342], [3.671, 8.078, 16.946], [4.532, 4.552, 15.05], [2.59, 4.036, 16.8], [5.932, 2.46, 20.424], [7.822, 7.802, 24.004], [9.214, 3.804, 15.998], [9.566, 3.842, 24.382], [7.865, 2.328, 16.484], [4.185, 8.67, 20.373], [0.817, 7.803, 24.005], [7.808, 4.928, 18.777], [9.567, 6.651, 24.433], [9.57, 10.464, 22.906], [9.57, 1.399, 24.433], [0.818, 6.331, 22.617], [5.985, 6.277, 18.993], [0.221, 1.367, 14.905], [9.945, 6.64, 17.324], [5.716, 0.245, 15.412], [2.57, 3.845, 24.383], [0.819, 2.549, 24.01], [4.445, 2.008, 15.421], [6.476, 8.996, 14.754], [4.188, 9.858, 16.285], [4.188, 3.22, 13.602], [2.632, 10.313, 20.746], [6.042, 7.038, 14.736], [6.504, 0.722, 17.116], [4.42, 3.487, 16.801], [6.026, 4.972, 20.7], [7.872, 10.163, 18.94], [4.647, 4.651, 18.52], [2.354, 2.394, 19.854], [7.203, 1.616, 14.821], [9.532, 1.073, 17.266], [3.358, 4.924, 12.662], [2.732, 0.691, 18.773], [9.379, 0.91, 19.2], [2.084, 1.107, 17.016], [6.33, 3.559, 16.805], [9.226, 4.842, 14.288], [5.49, 6.953, 16.684], [0.705, 10.414, 16.153], [2.435, 2.24, 13.642], [2.11, 6.921, 16.851], [9.34, 6.176, 18.953], [4.352, 7.438, 18.764]]}, "run_times": ["melt and quench of 2 cells with the learned potential PET-MAD, 64 runs (170 atoms): 2,126 to 9,686 s each on 4 vCPUs (AMD EPYC, Intel Xeon).", "r²SCAN relaxation, 126 runs (170 atoms): 477 to 2,727 s each on 16 vCPUs (AMD EPYC, Intel Xeon).", "HSE06 single point, 4 runs (170 atoms): 732 to 1,342 s each on 16 vCPUs (AMD EPYC, Intel Xeon)."]}